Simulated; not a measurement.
{"step": "SiHCl* → SiCl* + H*", "face": "Co(0001)", "about": "Part of a network of reactions for the thermal atomic layer deposition of Co on itself. The slab was cut from the crystal at rev-vdW-DF2's lattice (a = 2.478, c = 4.003 Å), and is 6.0 Å thick, with its lowest 50% of atoms held. It's a magnet in rev-vdW-DF2, with up to 1.7 μB on an atom, and the learned potentials that proposed its structures take no spin. In rev-vdW-DF2's tests of this slab with Cl, CO and an adatom, a finer k-mesh than the energies' moved an energy of adsorption by up to 0.02 eV (1.2%), a wider cell (where the site was the same) by 0.01 eV (0.7%), and more held layers by 0.02 eV (0.9%), where the percentages are of those energies' mean size. r²SCAN+rVV10 makes the clean slab a stronger magnet than rev-vdW-DF2 does (1.80 μB an atom against 1.67), and can stand apart on it: counted from CH₄ and H₂, it puts a C atom 0.67 eV higher, against at most 0.13 on the pure metals without spin.", "method": "Plane-wave PAW DFT in our DFT code. rev-vdW-DF2 made the structures and vibrations, from starts that learned potentials proposed, and r²SCAN+rVV10, optB88-vdW and RPBE are single points on those structures. optB88-vdW is close kin to rev-vdW-DF2, so their agreement shows little, and RPBE has no dispersion, so it binds large fragments too weakly. A star marks what is adsorbed. Each fragment is alone in its cell on a clean face, where a film that grows is crowded and rough. Energies are electronic, with no zero-point energy unless they say so. The slab is Co64, with its lowest 32 atoms held, in a cell of 0.85 nm² by 22.5 Å, with a dipole correction. Its k-mesh is 2×2 shifted for structures and 3×3 shifted for energies, which are extrapolated from a Gaussian smearing of 0.2 eV. Each energy had a search for lower electronic states. rev-vdW-DF2's also tested for a magnet, and the other methods have spin only where it found one. Wavenumbers are with the slab held still, so by the reduced mass the stretch of a bond to one of its atoms is too low, by up to about half where that atom is much the lighter. Reactants and products are each at their lowest found, and apart, from runs that aren't among those timed here. Atoms count as bonded within 1.22 times the sum of their covalent radii plus 0.1 Å, and hollows of different stacking aren't told apart.", "search": "The learned potential PET-MAD began 18 scans and 40 guesses with the bonds half made, and refined the lowest, which it also tried at 24 other places. Another learned potential climbed from 32 copies of the lowest tops. DFT tried 1 of the lowest paths, and a lower one may exist. Moves between sites and conformers are taken to be faster than the step. One calculator jumped between all these structures, which is the likely cause of any warning on its trajectory's energy.", "known_errors": ["Against 15 barriers of small molecules on Ru, Rh, Ir and NiAl, derived from measurements (three are those of functionals that match molecular beams, one of them RPBE), the mean absolute error was 0.41 eV (46% of the mean size) in rev-vdW-DF2, 0.50 (55%) in r²SCAN+rVV10, 0.35 (39%) in optB88-vdW and 0.16 (18%) in RPBE. On average rev-vdW-DF2 put the 7 from the gas 0.56 eV (77%) too low, the 5 splittings on the surface 0.29 eV (31%) too low and the 3 recombinations 0.28 eV (22%) too high. In rev-vdW-DF2, 29 differences between them of over 0.2 eV (0.87 on average) were 58% off, and 86% had the right sign. So rev-vdW-DF2 missed our pass mark (0.2 eV and 25%, with differences under 50% off and 85% right in sign). RPBE met it. Trends between faces are barely tested. No measured case had a halogen, a precursor or a large ligand, or was on Mo or a silicide.", "A random 162 steps were searched again on PET-MAD alone, about three times as hard and from another seed. In rev-vdW-DF2 its top was over 0.1 eV lower (about 14% of a typical barrier) in 24, and that much higher in 11. Only 10 of the lower ones were converged saddles that lead to the products, and those were at most 0.5 eV lower.", "As a test of the program alone, VASP made r²SCAN+rVV10 single points on the same structures for 1099 steps of smaller fragments without spin. Its barriers differed from our DFT code's by a mean 0.004 eV (0.6% of their mean size), and by at most 0.03."], "outcome": "On the lowest proposed path DFT couldn't converge this step's saddle, so the barrier is only an estimate, which may be too high or too low. The top is no stationary point: DFT relaxed it with its reacting coordinates held where PET-MAD's path was highest, and with springs on any other bond within the adsorbate that was about to part. ", "reaction_energy_eV": {"rev-vdW-DF2": -0.61, "r²SCAN+rVV10": -0.49, "optB88-vdW": -0.55, "RPBE": -0.67, "range": "0.18 eV, 31% of their mean size (0.12 eV without RPBE)", "signs": "agree"}, "in_rev-vdW-DF2": {"apart": {"SiHCl*": "Si to 3 Co; Cl to 1 Co", "H*": "H to 3 Co", "SiCl*": "Si to 3 Co"}, "at_the_top": {"bonds_to_the_slab_Å": {"Si1–Co(s)": [2.17, 2.36, 2.47], "Cl3–Co(s)": [2.56]}, "own_bonds_Å": {"Si1–H2": 1.52, "Si1–Cl3": 2.18}, "bader_charge_e": -0.06, "bader_charges_e": {"Si1": 1.19, "H2": -0.58, "Cl3": -0.67}, "work_function_eV": {"clean": 5.21, "with_it": 5.01}, "d_band_centre_of_the_bonded_atoms_when_clean_eV": -1.39, "moment_of_the_cell_μB": {"clean": 106.89, "with_it": 106.09}, "largest_move_of_a_slab_atom_Å": 0.09, "wavenumbers_cm-1": "531i 30 67 103 186 263 402 610 1957", "structure_Å": "Si1 0.00 0.00 1.82; H2 -1.14 0.92 2.24; Cl3 1.72 1.08 2.62; Co(s) 0.15 -1.20 0.01; Co(s) -1.13 1.06 0.04; Co(s) 1.41 1.04 0.08"}}, "notes": ["Past the top further bonds part, to give Cl* + H* + Si*, so the path doesn't end at the equation's products, and any backward rate follows only from detailed balance."], "run_times": ["a search for a fragment's poses with the learned potential PET-MAD (67 atoms): 275 s on 16 vCPUs (Intel Xeon).", "a search for a step's saddles with the learned potential PET-MAD (67 atoms): 1,162 s on 16 vCPUs (AMD EPYC).", "rev-vdW-DF2 search for a saddle and its ends in our DFT code, with the learned potential PET-MAD choosing the steps (67 atoms): 14,604 s on 16 vCPUs (Intel Xeon).", "rev-vdW-DF2 relaxation of a slab in our DFT code (64 atoms): 82 s on 16 vCPUs (Intel Xeon).", "rev-vdW-DF2 single point on a slab in our DFT code, with a search for lower electronic states, 3 runs (64 to 67 atoms): 138 to 294 s each on 16 vCPUs (AMD EPYC, Intel Xeon).", "r²SCAN+rVV10 single point on a slab in our DFT code, with a search for lower electronic states, 2 runs (64 to 67 atoms): 241 to 252 s each on 16 vCPUs (AMD EPYC).", "optB88-vdW single point on a slab in our DFT code, with a search for lower electronic states, 2 runs (64 to 67 atoms): 277 to 328 s each on 16 vCPUs (Intel Xeon).", "RPBE single point on a slab in our DFT code, with a search for lower electronic states, 2 runs (64 to 67 atoms): 124 to 173 s each on 16 vCPUs (AMD EPYC).", "searches for saddles and their ends with a learned potential, and not DFT (67 atoms): 19 s on one shared H100.", "rev-vdW-DF2 force constants of an adsorbate by finite differences in our DFT code (67 atoms): 503 s on 16 vCPUs (AMD EPYC)."]}